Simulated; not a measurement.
{"formula": "Y2AgHg", "space_group": "Fm-3m", "property": "Bader charges", "method": {"name": "r²SCAN, with Bader's analysis of the density", "program": "our DFT code", "known_error": "In our tests on over 100 crystals, our DFT code's and VASP's mean charges of an element differed by 0.01 e in the median, and by about 0.3 e at most, in perchlorates, where our DFT code's match a calculation with all the electrons."}, "notes": ["A Bader charge is not an oxidation state: in a salt it's usually smaller, and in an alloy it also counts how the atoms share the space.", "Our own script averages the atoms' charges, and gives any maximum of the density on a bond between two like atoms of a non-metal or metalloid to those atoms.", "Electrons between the atoms, as in an electride, count as an atom's unless the density has a maximum there.", "The values leave out spin–orbit coupling."], "values": {"mean_charges_e": {"Y": 1.64, "Ag": -1.44, "Hg": -1.84}, "mean_basin_volumes_Å3": {"Y": 17.1, "Ag": 30.0, "Hg": 34.3}}, "structure": {"cell": {"a": 7.329}, "sites": [["Y", "8c", 0.25, 0.25, 0.25], ["Ag", "4a", 0, 0, 0], ["Hg", "4b", 0.5, 0.5, 0.5]], "relaxed_in": "r²SCAN", "starting_structure": "a calculated one from the Materials Project"}, "ground_state": {"method": "r²SCAN", "program": "our DFT code", "energy_above_hull_meV_per_atom": 0, "magnetic_order": "none"}, "run_times": {"this_property": ["Our DFT code, r²SCAN single point with Bader charges (4 atoms, 13×13×13 k-mesh): 11 s on 4 vCPUs (Intel Xeon)."]}}